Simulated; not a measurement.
{"property": "formation energy and charge levels of a defect in a 2D semiconductor or insulator", "host": "monolayer h-BN (honeycomb)", "formula": "BN", "defect": "Nb on a site of N", "symbol": "Nb_N", "series": ["Atoms on a site of N, in monolayer h-BN, with what is put in changing", "Monolayers with Nb on the site of an anion, with the host changing"], "method": "Plane-wave PAW DFT in our DFT code, on a free-standing monolayer that repeats only in its plane, with no symmetry and no vibrations. r²SCAN+rVV10 made 96 rough relaxations in a cell of 50 sites at one k-point, from different sites, remade bonds, random moves and net spins, and from the lowest neutral shapes among 120 relaxations in the learned potential PET-MAD and in another. r²SCAN+rVV10 relaxed the lowest few at each charge in the main cell of 162 sites at Γ, and HSE06, which has no dispersion here, relaxed the lowest few of those, and each charge's shape at the next. r²SCAN+rVV10 also tried HSE06's lowest. rev-vdW-DF2 relaxed only r²SCAN+rVV10's lowest, or failing that HSE06's. Each of these three functionals has its own lattice, which is held. Forces were brought under 0.025 eV/Å. The charges from −2 to +2 were tried. The screened hybrid is a single point on HSE06's structure. It is r²SCAN with a share of exact exchange that follows the sheet's calculated screening, from 18% at short range to 100% at long range. Spin–orbit coupling is only in the values that name it, which are single points with any moment along the normal. Each listed charge's lowest state in the main cell was tested by our DFT code's search for lower electronic states. A charged cell is corrected to a lone defect by our own form of the dielectric-slab correction (after Komsa and others, Phys. Rev. X 4, 031044), with r²SCAN+rVV10's static polarisabilities and the far atoms' potentials.", "lab_check_and_known_error": "This kind missed its lab check for levels, sites and ionisation energies, and passed it for the type of doping. The levels were measured by tunnelling in Mo and W dichalcogenides on substrates, while these sheets are free, and are themselves uncertain by 0.1 to 0.35 eV. With spin–orbit shifts added, HSE06's one-electron levels missed 21 measured depths by 0.30 eV on average (14% of the gap, against a mark of 10%), mostly by being shallower, and ordered 87% of clearly different pairs rightly. Its charge transition levels missed 12 by 0.29 eV (15%), the screened hybrid's by 0.27 (14%), and both ordered only 55% rightly. HSE06 had the measured type of doping in 24 of 26 cases, and the site, shape or spin in 10 of 14, some of them measured on thicker crystals, and two hosts' ionisation energies missed by 3% on average. Before doubtful measurements were set aside those were 25 of 29, 10 of 15 and, for three hosts, 6%. No formation energy was checked against a measurement. In r²SCAN+rVV10, and mostly in Mo and W dichalcogenides, a cell about twice as large moved formation energies and levels by 0.02 eV on average (under 1% of the mean energy or gap), though a shallow carrier's can move by 0.2. In that functional VASP repeated 49 formation energies to 0.02 eV on average (0.7% of their mean size), and 99 levels to under 0.01 eV (0.3% of the gap). In 59 cases from across this kind, a search with three times the starts found an HSE06 state that was over 0.1 eV lower (4% of a typical gap) at 10 of 195 charges, by up to 0.85 eV, though at none in a Mo or W dichalcogenide.", "definitions": "A defect counts as named while its guests stay near their sites and no other atom leaves its own by most of a bond. Other defects of the same atoms, such as swaps, weren't searched in full. Charge transition levels are thermodynamic, between the lowest shapes and spins found at each charge, and include the weakly screened energy of charging a sheet in vacuum. Of the band gaps, only the screened hybrid's and G₀W₀'s have that energy too, so a level just beyond another method's edge (a negative depth) can be inside a free sheet's gap. The screened hybrid's depths can be a few tenths of an eV too large, as its gap is mostly wider than G₀W₀'s and lacks spin–orbit coupling. A substrate or a dielectric would narrow the gap, and make donors and acceptors shallower. A carrier spreads over the cell if its mean weight on the outer half of the atoms is over 60% of that on all. A charge that is only such a carrier isn't counted, and a method that doesn't hold a charge has no value for its levels. A defect that is positive at mid-gap acts as a donor, and one that is negative as an acceptor, while a neutral one may still be a deep trap. There two charges are given where a level lies within 0.1 eV, and a neutral defect's spread carrier counts as given up. The screening length is 2π times the in-plane polarisability. One-electron levels are Kohn–Sham eigenvalues above that method's valence band, aligned by the far atoms with no charge correction. They're among the ten bands on either side of the last filled one, less those that spread over the cell. Without spin or spin–orbit coupling each holds two electrons. HSE06's solid reservoirs have r²SCAN+rVV10's cells, which are scaled to its own minimum unless they hold layers, chains or molecules. In a limit that is rich in one of the host's elements, the monolayer sets the other's, and no further compound is considered. A method in which the monolayer is unstable against its elements has no such limits. Heights count from the bent sheet, and nearest atoms are in Å from the defect's middle, with z along the normal. Moments are Hirshfeld's. A small v is a vacancy.", "notes": ["The bottom of this sheet's conduction band is a weakly bound state near the vacuum level, so depths from it are less sure.", "In HSE06 and r²SCAN+rVV10 neutral Nb_N is metastable, since the same atoms are lower as another defect, which is described at the end. No barrier between them was calculated, and no other neutral value is of that form.", "Nb_N(0) has another spin within 0.05 eV in HSE06, so its spin is undecided.", "Nb_N(-1) bends or strains the whole cell, so its energy depends on the cell's size.", "At the charge -2, HSE06 didn't hold a further electron at the defect."], "host_values": {"lattice_constants_Å": {"HSE06": [2.495], "r²SCAN+rVV10": [2.499], "rev-vdW-DF2": [2.509]}, "bonds_in_HSE06_Å": {"B–N": [1.44]}, "band_gap_eV": {"HSE06": 5.67, "screened hybrid": 7.72, "r²SCAN+rVV10": 5.21, "rev-vdW-DF2": 4.36, "r²SCAN+rVV10 with spin–orbit coupling": 5.21, "G₀W₀ from r²SCAN, on HSE06's structure": 7.34}, "valence_band_from_the_vacuum_eV": {"HSE06": -6.57, "screened hybrid": -7.85, "r²SCAN+rVV10": -6.04, "rev-vdW-DF2": -5.97, "r²SCAN+rVV10 with spin–orbit coupling": -6.04}, "static_screening_length_in_r²SCAN+rVV10_Å": 8.6, "formation_energy_eV_per_formula_unit": {"HSE06": -2.67, "r²SCAN+rVV10": -2.69, "rev-vdW-DF2": -2.55}}, "formation_energy_when_neutral_eV": {"caution": "Some of these results are doubtful; see the notes after them.", "from bcc Nb and N₂ gas": {"HSE06": 10.54, "r²SCAN+rVV10": 10.89, "rev-vdW-DF2": 10.69}, "on the two limits": "They are lower bounds, since a guest's own compounds with the host's elements may form first, which can raise them by several eV.", "B-rich, with Nb from bcc Nb": {"HSE06": 7.87, "r²SCAN+rVV10": 8.2, "rev-vdW-DF2": 8.14}, "N-rich, with Nb from bcc Nb": {"HSE06": 10.54, "r²SCAN+rVV10": 10.89, "rev-vdW-DF2": 10.69}, "notes_on_the_results": {"caution": ["At the charge 0 the same atoms were 0.5 eV lower as another defect, in HSE06, which isn't counted. The defect bends or strains the whole cell, so its energies depend on the cell's size, and a substrate would change them."]}}, "charge_with_the_Fermi_level_at_mid_gap": {"HSE06": "0", "screened hybrid": "0", "r²SCAN+rVV10": "0", "rev-vdW-DF2": "0"}, "charges_stable_within_the_gap": {"HSE06": [1, 0, -1], "screened hybrid": [1, 0, -1]}, "charge_transition_levels": [{"transition": "(+2/+1)", "from_the_vacuum_eV": {"HSE06": -7.82, "screened hybrid": -7.85, "r²SCAN+rVV10": -7.72, "rev-vdW-DF2": -7.92, "r²SCAN+rVV10 with spin–orbit coupling": -7.72}, "above_the_valence_band_eV": {"HSE06": -1.26, "screened hybrid": -0.01, "r²SCAN+rVV10": -1.68, "rev-vdW-DF2": -1.94, "r²SCAN+rVV10 with spin–orbit coupling": -1.68}, "below_the_conduction_band_eV": {"HSE06": 6.92, "screened hybrid": 7.73, "r²SCAN+rVV10": 6.88, "rev-vdW-DF2": 6.31, "r²SCAN+rVV10 with spin–orbit coupling": 6.88}}, {"transition": "(+1/0)", "caution": "Some of these results are doubtful; see the notes after them.", "from_the_vacuum_eV": {"HSE06": -4.81, "screened hybrid": -4.88, "r²SCAN+rVV10": -4.84, "rev-vdW-DF2": -5.0, "r²SCAN+rVV10 with spin–orbit coupling": -4.84}, "above_the_valence_band_eV": {"HSE06": 1.76, "screened hybrid": 2.97, "r²SCAN+rVV10": 1.2, "rev-vdW-DF2": 0.97, "r²SCAN+rVV10 with spin–orbit coupling": 1.2}, "below_the_conduction_band_eV": {"HSE06": 3.91, "screened hybrid": 4.75, "r²SCAN+rVV10": 4.0, "rev-vdW-DF2": 3.39, "r²SCAN+rVV10 with spin–orbit coupling": 4.0}, "notes_on_the_results": {"caution": ["At the charge 0 the same atoms were 0.5 eV lower as another defect, in HSE06, which isn't counted."]}}, {"transition": "(0/-1)", "caution": "Some of these results are doubtful; see the notes after them.", "from_the_vacuum_eV": {"HSE06": -2.25, "screened hybrid": -2.24, "r²SCAN+rVV10": -2.3, "rev-vdW-DF2": -2.65, "r²SCAN+rVV10 with spin–orbit coupling": -2.3}, "above_the_valence_band_eV": {"HSE06": 4.32, "screened hybrid": 5.61, "r²SCAN+rVV10": 3.74, "rev-vdW-DF2": 3.33, "r²SCAN+rVV10 with spin–orbit coupling": 3.74}, "below_the_conduction_band_eV": {"HSE06": 1.35, "screened hybrid": 2.11, "r²SCAN+rVV10": 1.47, "rev-vdW-DF2": 1.04, "r²SCAN+rVV10 with spin–orbit coupling": 1.47}, "notes_on_the_results": {"caution": ["At the charge 0 the same atoms were 0.5 eV lower as another defect, in HSE06, which isn't counted."]}}], "agreement_of_the_methods": "HSE06, r²SCAN+rVV10 and rev-vdW-DF2 agree on the sign of the formation energy from the elements, and span 0.35 eV, or 3% of the largest. HSE06, screened hybrid, r²SCAN+rVV10 and rev-vdW-DF2 agree on its charge at mid-gap. From the vacuum, the 4 functionals' (+2/+1) levels span 0.20 eV, or 4% of HSE06's gap. From the vacuum, the 4 functionals' (+1/0) levels span 0.19 eV, or 3% of HSE06's gap. From the vacuum, the 4 functionals' (0/-1) levels span 0.41 eV, or 7% of HSE06's gap.", "states": [{"charge": 2, "method": "HSE06", "net_spin_μB": 2, "structure": "One Nb lies 1.60 Å along the normal and 0.85 Å sideways from a site of N, with 4 B at 2.11 (×2), 2.58 and 2.75 Å and 2 N at 2.31 Å. The sheet bends by 0.4 Å across the cell.", "largest_moments_μB": ["Nb 1.55", "B 0.08"], "Bader_charges_e": ["Nb +1.08"], "one_electron_levels_in_the_gap_eV": {"HSE06": ["1.75: up, empty, 70% on Nb, 17% on B, 12% on N", "2.08: up, empty, 76% on Nb, 12% on B, 12% on N", "2.30: up, empty, 72% on Nb, 21% on B, 7% on N", "3.34: up, empty, 57% on B, 23% on Nb, 20% on N", "4.09: up, empty, 42% on Nb, 38% on B, 20% on N", "4.80: up, empty, 71% on B, 23% on N, 6% on Nb", "4.93: up, empty, 68% on B, 17% on N, 15% on Nb", "5.11: up, empty, 67% on B, 28% on N", "5.35: up, empty, 65% on B, 27% on N, 8% on Nb", "1.24: down, empty, 50% on Nb, 32% on B, 17% on N", "1.59: down, empty, 48% on Nb, 34% on B, 18% on N", "2.65 (×2): down, empty, 79% on Nb, 11% on B, 10% on N", "2.83: down, empty, 75% on Nb, 18% on B, 7% on N", "3.74: down, empty, 53% on B, 26% on Nb, 21% on N", "4.31: down, empty, 48% on B, 34% on Nb, 18% on N", "4.95: down, empty, 61% on B, 25% on N, 14% on Nb", "5.13: down, empty, 70% on B, 20% on N, 10% on Nb", "5.22: down, empty, 68% on B, 28% on N"], "r²SCAN+rVV10 with spin–orbit coupling": ["0.43: empty", "0.82: empty", "1.02: empty", "1.22: empty", "1.65: empty", "1.71: empty", "1.90: empty", "2.35: empty", "2.70: empty", "3.12: empty", "3.42: empty", "3.67: empty", "4.05: empty", "4.19: empty", "4.23: empty", "4.40 (×2): empty", "4.52: empty", "4.65 (×2): empty"]}, "charge_correction_eV": 3.75, "nearest_atoms": ["Nb 0.00 0.43 1.85", "B 0.00 -1.89 0.36", "B -1.39 0.25 0.27", "B 1.39 0.25 0.27", "N -1.25 1.70 0.38", "N 1.25 1.70 0.38", "N 1.25 -2.54 0.25", "N -1.25 -2.54 0.25", "N 2.54 -0.44 -0.02", "N -2.54 -0.44 -0.02", "B 0.00 2.47 0.28", "B 2.53 -1.89 0.07", "B -2.53 -1.89 0.07"], "next_states_found": [{"higher_by_eV": {"HSE06": 0.27}, "net_spin_μB": 0, "structure": "One Nb lies 1.43 Å along the normal and 0.61 Å sideways from a site of N, with 4 B at 2.07 (×2), 2.33 and 2.70 Å and 2 N at 2.41 Å. The sheet bends by 0.3 Å across the cell."}]}, {"charge": 1, "method": "HSE06", "net_spin_μB": 1, "structure": "One Nb lies 1.54 Å along the normal and 0.62 Å sideways from a site of N, with 4 B at 2.07 (×2), 2.34 and 2.72 Å and 2 N at 2.47 Å. The sheet bends by 0.5 Å across the cell.", "largest_moments_μB": ["Nb 0.76", "B 0.05", "B 0.05"], "Bader_charges_e": ["Nb +0.85"], "one_electron_levels_in_the_gap_eV": {"HSE06": ["0.03: up, filled, 46% on Nb, 27% on B, 27% on N", "0.35: up, filled, 58% on Nb, 21% on B, 20% on N", "2.89: up, empty, 66% on Nb, 22% on B, 12% on N", "3.43: up, empty, 75% on Nb, 14% on B, 11% on N", "3.83: up, empty, 77% on Nb, 15% on B, 8% on N", "4.53: up, empty, 56% on B, 24% on Nb, 20% on N", "4.89: up, empty, 46% on Nb, 30% on B, 24% on N", "5.66: up, empty, 66% on B, 31% on N", "0.27: down, filled, 43% on Nb, 32% on B, 25% on N", "2.60: down, empty, 42% on Nb, 40% on B, 18% on N", "3.36: down, empty, 76% on Nb, 15% on B, 8% on N", "3.73: down, empty, 74% on Nb, 15% on B, 11% on N", "4.00: down, empty, 75% on Nb, 16% on B, 10% on N", "4.78: down, empty, 48% on B, 31% on Nb, 21% on N", "5.22: down, empty, 43% on Nb, 32% on B, 25% on N"], "r²SCAN+rVV10 with spin–orbit coupling": ["0.00: filled", "0.24: filled", "0.29: filled", "1.81: empty", "2.12: empty", "2.42: empty", "2.60: empty", "2.68: empty", "3.13: empty", "3.37: empty", "3.80: empty", "4.04: empty", "4.18: empty", "4.60: empty", "4.93: empty", "4.96: empty", "5.00: empty", "5.06: empty", "5.12 (×2): empty", "5.19: empty"]}, "charge_correction_eV": 0.97, "nearest_atoms": ["Nb -0.27 -0.16 -1.78", "B 1.49 0.86 -0.62", "B 0.35 -1.37 -0.22", "B -1.01 0.98 -0.23", "N -2.21 0.17 -0.30", "N -0.96 -2.00 -0.30", "N 2.74 0.14 -0.36", "N 1.49 2.30 -0.37", "N -0.98 2.35 0.05", "N 1.55 -2.03 0.06", "B -2.23 -1.29 -0.27", "B 2.78 -1.28 -0.12", "B 0.28 3.05 -0.12"]}, {"charge": 0, "method": "HSE06", "net_spin_μB": 2, "structure": "One Nb lies 1.82 Å along the normal from a site of N, with 3 B at 2.19 Å. The sheet bends by 0.7 Å across the cell.", "largest_moments_μB": ["Nb 1.51", "B 0.08", "B 0.08", "B 0.08"], "Bader_charges_e": ["Nb +0.60"], "one_electron_levels_in_the_gap_eV": {"HSE06": ["0.88: up, filled, 43% on Nb, 34% on B, 23% on N", "0.99: up, filled, 42% on Nb, 36% on B, 22% on N", "1.87: up, filled, 80% on Nb, 13% on B, 7% on N", "1.96: up, filled, 54% on Nb, 29% on B, 17% on N", "3.88: up, empty, 75% on Nb, 17% on B, 8% on N", "4.47: up, empty, 86% on Nb, 10% on B", "5.17 (×2): up, empty, 52% on Nb, 28% on B, 20% on N", "5.60: up, empty, 55% on B, 35% on N, 10% on Nb", "1.24: down, filled, 42% on Nb, 38% on B, 19% on N", "1.30: down, filled, 41% on Nb, 40% on B, 19% on N", "3.63: down, empty, 46% on Nb, 39% on B, 15% on N", "4.61: down, empty, 72% on Nb, 20% on B, 8% on N", "4.98: down, empty, 78% on Nb, 16% on B, 5% on N", "5.10: down, empty, 64% on Nb, 26% on B, 10% on N"], "r²SCAN+rVV10 with spin–orbit coupling": ["0.85: filled", "1.02: filled", "1.22: filled", "1.26: filled", "1.67: filled", "1.80: filled", "2.86: empty", "2.95: empty", "3.61: empty", "3.87: empty", "4.27: empty", "4.42: empty", "4.54 (×2): empty", "4.91: empty", "5.09: empty", "5.16: empty", "5.20: empty"]}, "nearest_atoms": ["Nb 0.00 -0.01 -2.45", "B 0.00 -1.50 -0.82", "B -1.31 0.78 -0.88", "B 1.31 0.78 -0.88", "N -1.25 2.18 -0.48", "N 1.25 -2.16 -0.48", "N 1.26 2.18 -0.49", "N -1.25 -2.16 -0.48", "N 2.51 0.02 -0.57", "N -2.51 0.02 -0.57", "B 0.00 2.90 -0.40", "B 2.50 -1.43 -0.46", "B -2.50 -1.43 -0.46"], "next_states_found": [{"higher_by_eV": {"HSE06": 0.01}, "net_spin_μB": 0, "structure": "One Nb lies 1.56 Å along the normal and 0.65 Å sideways from a site of N, with 4 B at 2.01 (×2), 2.33 and 2.71 Å and 2 N at 2.48 Å. The sheet bends by 0.5 Å across the cell."}]}, {"charge": -1, "method": "HSE06", "net_spin_μB": 1, "structure": "One Nb lies 1.86 Å along the normal from a site of N, with 3 B at 2.18 Å. The sheet bends by 0.7 Å across the cell.", "largest_moments_μB": ["Nb 0.88", "B 0.06", "B 0.06"], "Bader_charges_e": ["Nb +0.35"], "one_electron_levels_in_the_gap_eV": {"HSE06": ["0.28: up, filled, 54% on B, 32% on N, 14% on Nb", "0.49: up, filled, 85% on N, 15% on B", "2.08: up, filled, 42% on Nb, 40% on B, 18% on N", "2.17: up, filled, 41% on B, 41% on Nb, 17% on N", "3.27: up, filled, 51% on Nb, 35% on B, 14% on N", "3.38: up, filled, 78% on Nb, 15% on B, 6% on N", "5.30: up, empty, 76% on Nb, 16% on B, 9% on N", "5.41: up, empty, 65% on Nb, 26% on B, 9% on N", "0.32: down, filled, 58% on B, 28% on N, 14% on Nb", "0.50: down, filled, 85% on N, 15% on B", "2.31 (×2): down, filled, 43% on B, 40% on Nb, 18% on N", "3.58: down, filled, 49% on Nb, 38% on B, 13% on N", "5.34: down, empty, 69% on Nb, 20% on B, 12% on N", "5.52: down, empty, 57% on Nb, 30% on B, 13% on N"], "r²SCAN+rVV10 with spin–orbit coupling": ["0.29: filled", "0.37: filled", "0.49 (×2): filled", "2.06: filled", "2.16: filled", "2.26 (×2): filled", "2.93: filled", "3.17: filled", "3.25: filled", "4.52: empty", "4.62: empty", "4.80: empty", "4.84: empty"]}, "charge_correction_eV": 0.92, "nearest_atoms": ["Nb 0.00 0.00 -2.52", "B 0.00 -1.49 -0.94", "B 1.29 0.76 -0.94", "B -1.29 0.77 -0.95", "N -1.25 2.17 -0.47", "N 1.25 2.17 -0.47", "N 1.25 -2.17 -0.49", "N -1.25 -2.17 -0.49", "N 2.50 0.01 -0.55", "N -2.50 0.01 -0.56", "B 0.00 2.88 -0.38", "B 2.48 -1.43 -0.44", "B -2.48 -1.43 -0.45"], "next_states_found": [{"higher_by_eV": {"HSE06": 0.23}, "net_spin_μB": 3, "structure": "One Nb lies 1.88 Å along the normal from a site of N, with 3 B at 2.19 Å. The sheet bends by 0.8 Å across the cell."}]}], "lowest_neutral_shapes_of_the_search": [{"method": "r²SCAN+rVV10, roughly, in the small cell", "above_the_lowest_eV": 0.0, "net_spin_μB": 2, "structure": "One Nb lies 1.81 Å along the normal and 0.05 Å sideways from a site of N, with 3 B at 2.19 Å. The sheet bends by 0.4 Å across the cell."}, {"method": "r²SCAN+rVV10, roughly, in the small cell", "above_the_lowest_eV": 0.03, "net_spin_μB": 0, "structure": "One Nb lies 1.56 Å along the normal and 0.66 Å sideways from a site of N, with 4 B at 2.02 (×2), 2.34 and 2.73 Å and 2 N at 2.49 Å. The sheet bends by 0.4 Å across the cell."}, {"method": "r²SCAN+rVV10, roughly, in the small cell", "above_the_lowest_eV": 1.36, "net_spin_μB": 2, "structure": "One Nb lies 1.77 Å along the normal and 1.12 Å sideways from a site of N, with 4 B at 2.11, 2.36, 2.88 and 2.94 Å and 2 N at 2.32 and 2.42 Å. Of the host's atoms, these have drawn together: B–B from 2.50 to 1.91 Å. The sheet bends by 0.3 Å across the cell."}, {"method": "r²SCAN+rVV10, roughly, in the small cell", "above_the_lowest_eV": 1.47, "net_spin_μB": 6, "structure": "One Nb lies 2.13 Å along the normal from a site of N, with 3 B at 2.47 Å. The sheet bends by 0.2 Å across the cell."}], "the_same_neutral_atoms_as_another_defect": {"lower_by_eV": {"HSE06": 0.51, "r²SCAN+rVV10": 0.76}, "method": "HSE06", "net_spin_μB": 0, "structure": "One B lies 0.80 Å along the normal from a site of N, with 2 B at 1.62 Å and 1 Nb at 1.95 Å. One Nb lies 0.76 Å along the normal and 0.52 Å sideways from a site of B, with 4 N at 1.93 (×2) and 2.82 (×2) Å and 5 B at 1.95, 2.47 (×2) and 2.71 (×2) Å. Those two sites are 1.44 Å apart. The sheet bends by 0.5 Å across the cell."}, "run_times": ["r²SCAN+rVV10 single point in our DFT code (50 atoms): 9 s on 4 vCPUs (AMD EPYC).", "r²SCAN+rVV10 rough relaxations of the search, up to eight in turn, in our DFT code, 22 runs (50 atoms): 95 to 2,253 s each on 4 vCPUs (AMD EPYC 9755).", "relaxations with a learned potential, and not DFT (50 atoms): 11 s on one shared H100.", "relaxations with the learned potential PET-MAD, and not DFT (50 atoms): 116 s on 16 vCPUs (AMD EPYC).", "r²SCAN+rVV10 single point in our DFT code, 6 runs (162 atoms): 28 to 173 s each on 16 vCPUs (AMD EPYC, AMD EPYC 9755, Intel Xeon 6975P-C).", "r²SCAN+rVV10 relaxation in our DFT code, 14 runs (162 atoms): 142 to 2,705 s each on 16 vCPUs (AMD EPYC 9755, Intel Xeon 6975P-C, Intel Xeon Platinum 8259CL, Intel Xeon Platinum 8375C).", "HSE06 single point in our DFT code (162 atoms): 16 s on one H200.", "HSE06 relaxation in our DFT code, 12 runs (162 atoms): 13 to 151 s each on one H100.", "r²SCAN+rVV10 search for a lower electronic state in our DFT code, 7 runs (162 atoms): 238 to 811 s each on 16 vCPUs (AMD EPYC 9755, Intel Xeon 6975P-C).", "HSE06 search for a lower electronic state in our DFT code, 7 runs (162 atoms): 30 to 74 s each on one H100.", "screened hybrid single point in our DFT code (162 atoms): 33 s on one H200.", "screened hybrid single point with a search for a lower electronic state in our DFT code, 4 runs (162 atoms): 87 to 208 s each on one H100.", "rev-vdW-DF2 single point in our DFT code (162 atoms): 27 s on 16 vCPUs (AMD EPYC).", "rev-vdW-DF2 relaxation with a search for a lower electronic state in our DFT code, 4 runs (162 atoms): 281 to 566 s each on 16 vCPUs (AMD EPYC 9755, Intel Xeon 6975P-C).", "r²SCAN+rVV10 spin–orbit single point in our DFT code (162 atoms): 14 s on one H200.", "r²SCAN+rVV10 spin–orbit single point with a search for a lower electronic state in our DFT code, 4 runs (162 atoms): 23 to 67 s each on one H100."]}